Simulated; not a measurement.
{"formula": "Cu2Ga2Te3S", "space_group": "C2", "property": "point defect", "of": {"defect": "Mg on Cu's site"}, "method": {"name": "r²SCAN+rVV10 supercell at one k-point, searched from several starting structures in PBEsol, corrected for its size, and set against HSE06's band edges", "program": "VASP 6.6.1, with our DFT code for the band edges and the permittivity, and pydefect 0.10.1 for the correction", "known_error": "Twenty donors' levels were 0.15 eV from measured ones on average, but the seven deeper than 0.1 eV were 0.4 off and the worst 1.4; formation energies were 0.5 eV off for Schottky and Frenkel pairs, nearly all in halides, and a like calculation of neutral oxygen vacancies was 0.8 eV off."}, "notes": ["Charges from +1 to −1 were calculated, in a supercell of 48 atoms whose images lie 10.9 Å apart. There, at one mean-value k-point, away from Γ, VASP relaxed eleven defect structures with PBEsol, and then, with r²SCAN+rVV10, the best at each charge that the defect held. A relaxation stops, often at its first step in the second functional, once it is predicted to gain under 4 meV more in the first or 8 meV in the second, and that gain is counted. One that runs out of steps may have up to 50 meV left. The size correction (after Kumagai and Oba) uses a static permittivity of 12.4 to 13.4 by axis.", "Only the nearest neighbours are listed, so longer bonds may be left out.", "The remaining notes are on the crystal's structure and ground state.", "r²SCAN+rVV10 puts Cu's and Ag's filled d levels too high, so such a compound's gap is typically 0.6 to 1.1 eV too narrow, and can close."], "structure": {"cell": {"a": 12.885, "b": 5.837, "c": 5.816, "beta": 116.17}, "sites": [["Cu", "4c", 0.113, 0, 0.8357], ["Ga", "4c", 0.1194, 0.4545, 0.3866], ["Te", "2a", 0, 0.7312, 0], ["Te", "4c", 0.2495, 0.7221, 0.7656], ["S", "2b", 0, 0.2252, 0.5]], "relaxed_in": "r²SCAN+rVV10", "starting_structure": "a calculated one, made by putting other elements into a structure from the Materials Project or the Crystallography Open Database and relaxing it with the learned potential PET-OMat"}, "values": {"host_band_gap_eV": 1.48, "stable_charges": [1, 0], "transition_levels": [{"charges": "+1/0", "above_valence_band_eV": 1.47, "below_conduction_band_eV": 0.01, "kind": "shallow donor"}], "formation_energy_with_fermi_level_at_valence_band_top_eV": {"+1": 0.39, "0": 1.86, "-1": 3.62}, "formation_energy_with_fermi_level_in_mid_gap_eV": 1.13, "growth_for_these_energies": {"favours_the_defect": "most", "chemical_potentials_from_elements_at_0_K_eV": {"Mg": -2.36, "Cu": -0.19}, "in_equilibrium_with": ["the phases into which the crystal would decompose, in its place", "solid CuGaS₂ from the Materials Project", "solid CuGaTe₂ from the Materials Project", "solid GaTe from the Materials Project", "solid MgS from the Materials Project"]}}, "ground_state": {"method": "r²SCAN+rVV10", "program": "our DFT code", "energy_above_hull_meV_per_atom": 29, "magnetic_order": "none"}, "notes_on_the_results": {"notes": ["Aligned by the mean electrostatic potential, HSE06's valence-band top lies 0.46 eV below r²SCAN+rVV10's, and its conduction-band bottom 0.20 eV above r²SCAN+rVV10's, whose gap is 0.81 eV with the supercell's settings. These values leave out spin–orbit coupling, which narrows the ground state's gap by 0.09 eV. Unless it is said below, a deep level stays put while those edges move, so its depth changes by that edge's shift.", "The level (+1/0) is shallow: no deeper state of its electron was found by a search that began in PBEsol, and a hydrogen-like model with a calculated band mass of 0.13 free-electron masses binds it by roughly 0.011 eV. No negative state was found to be stable in the gap (though the crossing (+1/−1) lies only 0.14 eV inside the conduction band).", "At a charge of +1, it has 1 S at 2.42 Å and 3 Te at 2.72 Å, where Cu had 1 S at 2.27 Å and 3 Te at 2.55 to 2.59 Å.", "At a charge of −1 it or the atoms near it can rearrange, but the best such structure that was found misses being stable by 0.28 eV where it comes nearest: it has 1 S at 2.43 Å and 3 Te at 2.66 to 2.74 Å, where Cu had 1 S at 2.27 Å and 3 Te at 2.55 to 2.59 Å, and one S atom has moved 0.9 Å off its site.", "These energies put the crystal 29 meV per atom above its competing phases of other formulas, which is within the functional's error, so it is taken as level with them, which narrows the chemical potentials' range or fixes them."]}, "run_times": {"this_property": ["Our DFT code, r²SCAN single point, 2 runs (8 atoms): 10 s (48 k-points) and 20 s (200 k-points) on 4 vCPUs (AMD EPYC).", "Our DFT code, r²SCAN single point with band energies, 2 runs (8 atoms): 8 s (5×5×5 k-mesh, bands at 4 k-points) and 17 s (135 k-points, bands at 179 k-points) on 16 vCPUs.", "Our DFT code, r²SCAN single point with band energies (8 atoms, 135 k-points, bands at 5 k-points): 18 s on 4 vCPUs (AMD EPYC).", "Our DFT code, HSE06 single point with band energies (8 atoms, 75 k-points, bands at 2 k-points): 91 s on 16 vCPUs (AMD EPYC).", "Our DFT code, r²SCAN DFPT Γ-point phonons, permittivity and Born charges with their ground state (8 atoms, 135 k-points, 320-point k-mesh for the density and further k-points of its own for the field's response): 5.6 min on 4 vCPUs (AMD EPYC 9R45).", "pydefect, finite-size charge corrections, 13 runs: 2 s each on 4 vCPUs, summing to 26 s.", "Its runs, timed or not, include those on the perfect crystal, and any on an element, but not those behind its hull of competing phases."]}}